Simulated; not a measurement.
{"formula": "La2O2Te", "space_group": "I4/mmm", "property": "point defect", "of": {"defect": "La vacancy"}, "method": {"name": "HSE06 supercell at one k-point, with the atoms held where r²SCAN left them after a search in PBEsol, and corrected for its size", "program": "VASP 6.6.1, with our DFT code for the band gap and the permittivities, and pydefect 0.10.1 for the correction", "known_error": "This sort of defect wasn't checked systematically, but donors' levels deeper than 0.1 eV were 0.3 eV from measured ones on average, and anion vacancies' 0.5 eV."}, "notes": ["Charges from +1 to −3 were calculated, in a supercell of 60 atoms whose images lie 11.7 Å apart. There, at one mean-value k-point, away from Γ, VASP relaxed 19 defect structures with PBEsol, and then, with r²SCAN, the best at each charge that the defect held. A relaxation stops, often at its first step in the second functional, once it is predicted to gain under 4 meV more in the first or 8 meV in the second, and that gain is counted. One that runs out of steps may have up to 50 meV left. The size correction (after Kumagai and Oba) uses a static permittivity of 16 to 24 by axis.", "The remaining notes are on the crystal's structure and ground state.", "The gap in r²SCAN is typically 20 to 30% too narrow, by our tests.", "With spin–orbit coupling a gap in r²SCAN is usually too narrow, so it needn't be nearer the real one than the gap without."], "caution": "Some of these results are doubtful; see the notes after them.", "structure": {"cell": {"a": 4.131, "c": 13.159}, "sites": [["La", "4e", 0, 0, 0.3409], ["O", "4d", 0, 0.5, 0.25], ["Te", "2a", 0, 0, 0]], "relaxed_in": "r²SCAN", "starting_structure": "a measured one from the Crystallography Open Database"}, "values": {"host_band_gap_eV": 2.78, "stable_charges": [0, -1, -2, -3], "transition_levels": [{"charges": "0/-1", "above_valence_band_eV": 0.02, "below_conduction_band_eV": 2.76, "kind": "shallow acceptor"}, {"charges": "-1/-2", "above_valence_band_eV": 0.07, "below_conduction_band_eV": 2.71, "kind": "shallow acceptor"}, {"charges": "-2/-3", "above_valence_band_eV": 0.15, "below_conduction_band_eV": 2.63, "kind": "shallow acceptor"}]}, "ground_state": {"method": "r²SCAN", "program": "our DFT code", "energy_above_hull_meV_per_atom": 0, "magnetic_order": "none"}, "notes_on_the_results": {"notes": ["VASP then ran HSE06 on two of the defect's structures and on the perfect cell, with the atoms held. Those are the states that were stable in r²SCAN or might become so, and the hybrid hasn't tested any other charge. The valence-band top is the perfect cell's highest level, moved by r²SCAN's step from its k-point to the true top, and the gap of 2.8 eV is HSE06's by our DFT code. These values leave out spin–orbit coupling, which narrows the ground state's gap by 0.19 eV.", "As the Fermi level rises through the gap, the defect's charge goes from 0 to −1, then −2, then −3. (0/−1) is shallow: no deeper state of its hole was found, and a hydrogen-like model with a calculated band mass of 0.54 free-electron masses binds it by roughly 0.017 eV. (−1/−2) is shallow: no deeper state of its hole was found, and a hydrogen-like model with a calculated band mass of 0.54 free-electron masses binds it by roughly 0.066 eV. (−2/−3) is shallow: no deeper state of its hole was found, and a hydrogen-like model with a calculated band mass of 0.54 free-electron masses binds it by roughly 0.15 eV. No positive state was found to be stable in the gap.", "Counting from the valence-band top, the study from r²SCAN's energies, in the same gap, has (0/−1) shallow, about 0.017 eV from the valence-band top by a hydrogen-like model; (−1/−2) shallow, about 0.066 eV from the valence-band top by a hydrogen-like model; (−2/−3) shallow, about 0.15 eV from the valence-band top by a hydrogen-like model.", "At a charge of −3, its 4 nearest O (at first 2.39 Å away) move about 0.25 Å outwards.", "In HSE06 some of the charge is in a band at a charge of −2, so that state is left out.", "At a charge of 0 at least one starting structure didn't settle, or rearranged the whole cell, and is left out. At a charge of −1 or above, the vacancy's holes can bond the anions around it in many ways. So further starting structures brought those anions together, or moved one towards the empty site. The most promising new structures, if any, were also relaxed in r²SCAN, and count where it finds them clearly lower. A still lower one isn't ruled out. Much of the conduction-band bottom lies on La, whose 4f levels r²SCAN misplaces, so the defect's levels are less sure than usual.", "These further numbers aren't settled. A state at a charge of −2 isn't counted, since some of the charge is in a band. If it is counted, then by HSE06's own states, at −2 and −3, (−2/−3) lies 0.39 eV above the valence-band top. The energy of so spread a hole depends on the cell. At its one k-point, the perfect crystal's highest filled level lies 0.07 eV below the valence-band top, and the hole gains up to 0.10 eV by exchange with itself.", "A shallow level's depth isn't the hybrid's own, since the model takes its mass and permittivity from the study in r²SCAN. HSE06 often makes so wide a gap too narrow, by a few tenths of an eV or, in the widest, by over 2 eV, so levels may lie further from one edge or both than is given, and one just inside the true gap may be missed."]}, "run_times": {"this_property": ["Our DFT code, r²SCAN single point (5 atoms, 100 k-points): 5 s on 4 vCPUs (AMD EPYC).", "Our DFT code, HSE06 single point with band energies (5 atoms, 147 k-points, bands at 4 k-points): 54 s on 16 vCPUs (AMD EPYC).", "Our DFT code, r²SCAN single point with band energies (5 atoms, 147 k-points, bands at 4 k-points): 6 s on 4 vCPUs (AMD EPYC).", "Our DFT code, r²SCAN DFPT Γ-point phonons, permittivity and Born charges with their ground state (5 atoms, 147 k-points, further k-points of its own for the field's response): 46 s on 4 vCPUs (AMD EPYC).", "pydefect, finite-size charge corrections, 22 runs: 1 to 3 s each on 4 vCPUs, summing to 48 s.", "Its runs, timed or not, include those on the perfect crystal, and the semilocal search for the defect's structures."]}}